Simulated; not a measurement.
{"formula": "Hf5Al3N", "space_group": "P6_3/mcm", "property": "plasma frequency and Fermi velocity", "method": {"name": "r²SCAN", "program": "The DFT code and BoltzTraP2 26.3.1", "known_error": "In our tests on 28 metals, its plasma frequencies missed the measured ones by 13% in the median and were mostly too high, most of all in the magnets Fe and FeSn, at 1.7 and 2.6 times the measured."}, "caution": "Some of these results are doubtful; see the notes after them.", "values": {"plasma_frequency_eV": null, "rms_fermi_velocity_1e5_m_per_s": null, "resistivity_times_mean_free_path_1e-16_ohm_m2": null}, "structure": {"cell": {"a": 8.054, "c": 5.651}, "sites": [["Hf", "4d", "1/3", "2/3", 0], ["Hf", "6g", 0.225, 0, 0.25], ["Al", "6g", 0.5962, 0, 0.25], ["N", "2b", 0, 0, 0]], "relaxed_in": "r²SCAN", "starting_structure": "a calculated one from the Materials Project"}, "ground_state": {"method": "r²SCAN", "program": "dft", "energy_above_hull_meV_per_atom": 50, "magnetic_order": "none"}, "notes_on_the_results": {"notes": ["BoltzTraP2 interpolated the bands from 952 irreducible k-points. The sums over the Fermi surface are at 300 K, without spin–orbit coupling. The plasma frequency is Drude's, unscreened. All electrons are taken to have one mean free path λ, which isn't calculated. Correlations that make electrons heavier are left out. The figures below failed a check, so they are only a guide, and aren't given as values.", "The plasma frequency is 2.02 eV in the ab plane and 3.60 along c, with a root mean square of 2.66. The root-mean-square velocity is 2.84 × 10⁵ m/s.", "The resistivity times λ is 36.0 × 10⁻¹⁶ Ω m² in the ab plane and 12.3 along c, with a harmonic mean of 21.9.", "These figures aren't settled: between the two densest k-meshes that were used, the lowest, the middle and the highest plasma frequency differ by 0.05, 0.05 and 0.31 eV, and their root mean square by 6%."]}, "run_times": {"this_property": ["r²SCAN single point with band energies, 9 runs (18 atoms, 175 k-points): from 18 s (bands at 35 k-points) to 3.4 min (bands at 952 k-points) on 16 vCPUs, summing to 10 min.", "BoltzTraP2, band interpolation and Boltzmann transport, 5 runs (18 atoms, 10 bands): from 3 s (35 irreducible k-points) to 11 s (952 irreducible k-points) on 4 vCPUs (AMD EPYC), summing to 23 s.", "Together these used 2.7 vCPU-hours."]}}